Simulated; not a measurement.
{"step": "Al(CH3CH(CH2)CH3)(acac)* → Al(CH3CH(CH2)CH3)* + acac*", "abbreviations": {"CH3CH(CH2)CH3": "isobutyl, C4H9", "acac": "acetylacetonate, C5H7O2"}, "face": "θ-CuAl₂(001)", "about": "Part of a network of reactions for the thermal atomic layer deposition of CuAl2 on itself. The slab was cut from the crystal at rev-vdW-DF2's lattice (a = 6.044, c = 4.870 Å), and is 7.1 Å thick, with its lowest 55% of atoms held and Al outermost. In rev-vdW-DF2 it had the lowest surface energy of 29 endings of 9 low-index faces that aren't polar, each in its smallest cell, at chemical potentials midway between those of the film's equilibria with its two neighbouring solids. In rev-vdW-DF2's tests of this slab with Cl, CO and an adatom, a finer k-mesh than the energies' moved an energy of adsorption by up to 0.07 eV (5.8%), a wider cell (where the site was the same) by 0.02 eV (1.8%), and more held layers by 0.10 eV (8.0%), where the percentages are of those energies' mean size. The film is taken to be this form of the crystal, though it may grow in another, or be amorphous.", "method": "Plane-wave PAW DFT in our DFT code. rev-vdW-DF2 made the structures and vibrations, from starts that learned potentials proposed, and r²SCAN+rVV10, optB88-vdW and RPBE are single points on those structures. optB88-vdW is close kin to rev-vdW-DF2, so their agreement shows little, and RPBE has no dispersion, so it binds large fragments too weakly. A star marks what is adsorbed. Each fragment is alone in its cell on a clean face, where a film that grows is crowded and rough. Energies are electronic, with no zero-point energy unless they say so. The slab is Al80Cu30, with its lowest 60 atoms held, in a cell of 1.83 nm² by 27.5 Å, with a dipole correction. Its k-mesh is 2×2 shifted for structures and 3×3 for energies, which are extrapolated from a Gaussian smearing of 0.2 eV. Each energy had a search for lower electronic states. rev-vdW-DF2's also tested for a magnet, and the other methods have spin only where it found one. Wavenumbers are with the slab held still, so by the reduced mass the stretch of a bond to one of its atoms is too low, by up to about half where that atom is much the lighter. Reactants and products are each at their lowest found, and apart, from runs that aren't among those timed here. Atoms count as bonded within 1.22 times the sum of their covalent radii plus 0.1 Å, and hollows of different stacking aren't told apart.", "search": "The learned potential PET-MAD began 32 scans, and refined the lowest, which it also tried at 24 other places. Another learned potential climbed from 32 copies of the lowest tops. DFT tried 2 of the lowest paths, and a lower one may exist. Moves between sites and conformers are taken to be faster than the step. One calculator jumped between all these structures, which is the likely cause of any warning on its trajectory's energy.", "known_errors": ["Against 15 barriers of small molecules on Ru, Rh, Ir and NiAl, derived from measurements (three are those of functionals that match molecular beams, one of them RPBE), the mean absolute error was 0.41 eV (46% of the mean size) in rev-vdW-DF2, 0.50 (55%) in r²SCAN+rVV10, 0.35 (39%) in optB88-vdW and 0.16 (18%) in RPBE. On average rev-vdW-DF2 put the 7 from the gas 0.56 eV (77%) too low, the 5 splittings on the surface 0.29 eV (31%) too low and the 3 recombinations 0.28 eV (22%) too high. In rev-vdW-DF2, 29 differences between them of over 0.2 eV (0.87 on average) were 58% off, and 86% had the right sign. So rev-vdW-DF2 missed our pass mark (0.2 eV and 25%, with differences under 50% off and 85% right in sign). RPBE met it. Trends between faces are barely tested. No measured case had a halogen, a precursor or a large ligand, or was on Mo or a silicide.", "In all 26 whole reactions that were checked against tabulated enthalpies (of metal halides, carbonyls and RuO₄), all four methods put the way from the gaseous precursor to the film too far uphill, by a mean 1.6 to 1.9 eV a molecule (47% to 57% of the mean size). Their spread doesn't show this error, and how it's shared among the steps is unknown.", "A random 162 steps were searched again on PET-MAD alone, about three times as hard and from another seed. In rev-vdW-DF2 its top was over 0.1 eV lower (about 14% of a typical barrier) in 24, and that much higher in 11. Only 10 of the lower ones were converged saddles that lead to the products, and those were at most 0.5 eV lower.", "As a test of the program alone, VASP made r²SCAN+rVV10 single points on the same structures for 1099 steps of smaller fragments without spin. Its barriers differed from our DFT code's by a mean 0.004 eV (0.6% of their mean size), and by at most 0.03."], "outcome": "The top is a saddle that was converged on DFT's forces, with a negative curvature along its mode. DFT relaxations from its two sides gave the structures before and after it. Those could stop at 0.05 eV/Å, so either may be a shelf and no true minimum. It's the highest point of a path of several stages, not all of which DFT followed.", "top_above_the_reactants_eV": {"rev-vdW-DF2": 0.89, "r²SCAN+rVV10": 0.95, "optB88-vdW": 0.93, "RPBE": 1.03, "range": "0.14 eV, 15% of their mean size (0.06 eV without RPBE)"}, "reaction_energy_eV": {"rev-vdW-DF2": 0.56, "r²SCAN+rVV10": 0.53, "optB88-vdW": 0.62, "RPBE": 0.47, "range": "0.15 eV, 28% of their mean size (0.09 eV without RPBE)", "signs": "agree"}, "rates": {"about": "By transition-state theory, at kT/h over the highest in free energy of the top and the two sides, with no tunnelling, diffusion or count of equivalent paths. Where two fragments meet, a constant is per site, and is to be multiplied by both coverages. The adsorbate's atoms vibrate harmonically on a rigid slab, with imaginary modes and those under 50 cm⁻¹ raised to that, which understates the entropy of what is loosely bound.", "°C": [200, 300, 400], "forward": {"rev-vdW-DF2_zero_point_change_to_the_top_eV": -0.04, "rev-vdW-DF2_prefactor_over_the_top_at_300_°C_per_s": "7.2e+12", "log10_rate_constant_per_s": {"rev-vdW-DF2": [3.8, 5.4, 6.6], "r²SCAN+rVV10": [3.1, 4.9, 6.1], "optB88-vdW": [3.3, 5.0, 6.2], "RPBE": [2.3, 4.2, 5.5], "range": [1.5, 1.2, 1.1], "range_without_RPBE": [0.7, 0.5, 0.5]}}, "backward": {"rev-vdW-DF2_zero_point_change_to_the_top_eV": -0.01, "rev-vdW-DF2_prefactor_over_the_top_at_300_°C_per_s": "1.5e+12", "log10_rate_constant_per_s": {"rev-vdW-DF2": [8.8, 9.4, 9.8], "r²SCAN+rVV10": [7.7, 8.5, 9.1], "optB88-vdW": [8.9, 9.5, 9.9], "RPBE": [6.3, 7.4, 8.1], "range": [2.6, 2.1, 1.8], "range_without_RPBE": [1.2, 1.0, 0.8]}}}, "in_rev-vdW-DF2": {"apart": {"Al(CH3CH(CH2)CH3)(acac)*": "Al to 3 Al; C to 1 Al; O to 1 Al (×2)", "Al(CH3CH(CH2)CH3)*": "Al to 4 Al and 1 Cu", "acac*": "C to 1 Al (×2); O to 2 Al; O to 1 Al"}, "along_the_path": {"before": {"eV_against_the_top_on_the_structures_mesh": -0.4, "parting_Al1–O20_Å": 1.87, "bonded": "Al to 3 Al and 1 Cu; O to 1 Al; C to 1 Al; O to 2 Al"}, "top": {"eV_against_the_top_on_the_structures_mesh": 0.0, "parting_Al1–O20_Å": 2.73, "bonded": "Al to 4 Al and 1 Cu; O to 1 Al; C to 1 Al; O to 2 Al"}, "after": {"eV_against_the_top_on_the_structures_mesh": -0.12, "parting_Al1–O20_Å": 3.39, "bonded": "Al to 4 Al and 1 Cu; O to 2 Al (×2); C to 1 Al"}}, "at_the_top": {"bonds_to_the_slab_Å": {"Al1–Cu(s)": [2.5], "Al1–Al(s)": [2.62, 2.66, 2.98, 3.05], "O20–Al(s)": [1.82], "C23–Al(s)": [2.09], "O28–Al(s)": [1.85, 1.9]}, "own_bonds_Å": {"Al1–C2": 2.0, "C2–C5": 1.54, "C5–C7": 1.53, "C5–C11": 1.53, "C15–C19": 1.5, "C19–O20": 1.36, "C19–C21": 1.35, "C21–C23": 1.48, "C23–C24": 1.52, "C23–O28": 1.53}, "bader_charge_e": -1.94, "bader_charges_e": {"Al1": 1.24, "C2": -0.65, "C5": 0.09, "C7": 0.01, "C11": 0.02, "C15": 0.03, "C19": 0.51, "O20": -1.39, "C21": -0.07, "C23": -0.2, "C24": 0.02, "O28": -1.42}, "work_function_eV": {"clean": 4.06, "with_it": 3.85}, "d_band_centre_of_the_bonded_atoms_when_clean_eV": -3.83, "largest_move_of_a_slab_atom_Å": 0.37, "wavenumbers_cm-1": "44i 34 58 78 89 92 108 116 135 150 172 180 204 218 222 229 251 257 262 287 328 339 359 405 478 485 519 526 561 589 637 649 691 769 789 884 893 936 940 949 991 1002 1005 1011 1016 1054 1141 1149 1165 1182 1184 1282 1300 1313 1341 1345 1358 1360 1388 1412 1416 1419 1422 1427 1429 1438 1446 1613 2859 2882 2901 2902 2906 2910 2959 2963 2963 2972 2973 2995 2995 3001 3033 3068", "structure_Å": "Al1 0.00 0.00 1.56; C2 -0.30 0.11 3.54; H3 -0.03 1.15 3.81; H4 0.49 -0.54 3.95; C5 -1.65 -0.25 4.17; H6 -1.53 -0.15 5.27; C7 -2.05 -1.70 3.89; H8 -2.99 -1.96 4.41; H9 -1.27 -2.40 4.22; H10 -2.22 -1.86 2.81; C11 -2.75 0.72 3.75; H12 -2.46 1.77 3.96; H13 -2.95 0.65 2.66; H14 -3.70 0.51 4.27; C15 1.96 3.42 3.73; H16 1.89 4.17 4.52; H17 2.91 3.57 3.18; H18 2.02 2.42 4.18; C19 0.81 3.51 2.78; O20 0.85 2.58 1.79; C21 -0.17 4.44 2.86; H22 -0.11 5.16 3.67; C23 -1.33 4.63 1.95; C24 -2.55 5.06 2.75; H25 -2.83 4.29 3.50; H26 -3.43 5.25 2.11; H27 -2.33 6.00 3.28; O28 -1.70 3.33 1.23; Cu(s) -0.30 0.46 -0.88; Al(s) 2.20 0.37 0.10; Al(s) -0.17 -2.12 0.03; Al(s) -0.18 2.69 0.29; Al(s) -2.62 0.17 0.00; Al(s) -0.79 5.80 0.31; Al(s) -3.00 3.52 -0.07"}}, "notes": ["Whatever has over nine atoms other than H is in a wider cell than the rest. Each energy is taken against its own cell's clean slab."], "notes_on_the_results": {"doubts": ["acac* moves an atom of the slab by 0.8 Å, so it doesn't simply lie on the face as that was cut."]}, "run_times": ["a search for a fragment's poses with the learned potential PET-MAD (138 atoms): 1,215 s on 16 vCPUs (AMD EPYC).", "a search for a step's saddles with the learned potential PET-MAD (138 atoms): 4,232 s on 16 vCPUs (AMD EPYC).", "rev-vdW-DF2 search for a saddle and its ends in our DFT code, with the learned potential PET-MAD choosing the steps, 2 runs (138 atoms): 918 to 1,810 s each on 16 vCPUs (AMD EPYC, Intel Xeon).", "rev-vdW-DF2 relaxation of a slab in our DFT code (110 atoms): 31 s on 16 vCPUs (AMD EPYC).", "rev-vdW-DF2 single point on a slab in our DFT code, with a search for lower electronic states, 3 runs (110 to 138 atoms): 26 to 482 s each on 16 vCPUs (AMD EPYC, Intel Xeon).", "r²SCAN+rVV10 single point on a slab in our DFT code, with a search for lower electronic states, 2 runs (110 to 138 atoms): 165 to 201 s each on 16 vCPUs (AMD EPYC).", "optB88-vdW single point on a slab in our DFT code, with a search for lower electronic states, 2 runs (110 to 138 atoms): 61 to 122 s each on 16 vCPUs (AMD EPYC).", "RPBE single point on a slab in our DFT code, with a search for lower electronic states, 2 runs (110 to 138 atoms): 47 to 208 s each on 16 vCPUs (AMD EPYC, Intel Xeon).", "searches for saddles and their ends with a learned potential, and not DFT (138 atoms): 12 s on one shared H100.", "rev-vdW-DF2 force constants of an adsorbate by finite differences in our DFT code, 5 runs (138 atoms): 803 to 1,951 s each on 16 vCPUs (AMD EPYC, Intel Xeon)."]}